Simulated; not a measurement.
{"material": "HfPd₃ on β-Ga₂O₃(100)", "family": "contacts to zinc oxide and gallium oxide", "design": {"semiconductor": "beta-Ga2O3", "face": "(100)", "contact": "HfPd3"}, "name": "HfPd₃ on β-Ga₂O₃(100)", "semiconductor": "beta-Ga2O3", "semiconductor_face": "(100)", "contact": "HfPd3", "contact_structure": "relaxed from COD 1523506", "contact_space_group": "P6_3/mmc", "spin": "none, so any magnetic order is left out", "terminating_element": null, "segregated_element": null, "method": "Periodic cells of alternating semiconductor and contact, each with two interfaces and its own orientation of the contact, which takes the strain. The learned potential PET-MAD chose each cell's endings and arrangement. The DFT code then relaxed all but the semiconductor's middle in r²SCAN (PAW, 480 eV). A barrier joins r²SCAN's Fermi level to the bulk's HSE06 band edges through the electrostatic potential in that middle. It and the interface energy are means of the cell's two interfaces. The interface energy is against the bulk semiconductor and the strained contact, whose strain energy is the learned potential's, at the chemical potentials given, which are in the middle of any range that is left free, and against the pure element for any added atoms. That with no reservoir has each cell at the potentials that favour it least, of those that the two crystals allow. A relaxation has settled once its forces are under 0.12 eV/Å and the next step promises under 0.03 eV, or once they are under 0.35 eV/Å and two steps have gained under 0.03 eV.", "check_against_measurements": {"summary": "This method failed its comparison with measurements on such contacts. Against published electron barriers of 28 contacts on ZnO and β-Ga₂O₃, it was 0.57 eV off (root mean square), and 0.28 eV too low on average. The difference between two contacts was 0.75 eV off, which is worse than the 0.25 eV of predicting none, as it makes barriers vary with the metal far more than measured ones do. Compounds and interface energies are unchecked. That comparison came before the search was made to favour stoichiometric faces, and a rerun of most of its cases was still worse than predicting none. The calculated gaps of ZnO and β-Ga₂O₃ are only 2.50 and 4.19 eV, against a measured 3.35 (as quoted in Allen's thesis, University of Canterbury, 2008) and 4.88 (as quoted by Mock et al., Physical Review B 96, 245205, 2017), so hole barriers are probably too low. So these values are this method's, and aren't known to be a real contact's.", "properties": {}}, "notes": ["every interface is clean and at 0 K; the search lets the outer 3 to 4 Å of each crystal mix, which for a reactive metal can take up most or all of the contact, as that may be only 11 Å thick", "the search is short and can miss the lowest arrangement, and the barriers have no image lowering or band bending", "the k-mesh is shifted to leave out the zone's centre, so states at a band's very edge aren't sampled; a negative barrier means that the Fermi level lies in the band, and its size is rough", "in choosing the cells, any more or less O than a stoichiometric face has was priced at whichever end of the semiconductor's range of chemical potentials favours it least"], "caution": "Some of these results are doubtful; see the notes after them.", "electron_barrier_eV": 0.5, "hole_barrier_eV": 3.68, "hse06_band_gap_eV": 4.19, "interface_energy_J_per_m2": 0.85, "interface_energy_with_no_reservoir_J_per_m2": 1.39, "values_are": "means over the cells", "cells_without_a_result": 0, "barrier_standard_error_eV": 0.38, "barrier_standard_error_is": "from the difference between a cell's two interfaces", "chemical_potentials_against_the_elements_eV": {"Ga": -2.61, "O": -1.74, "Hf": -1.78, "Pd": -0.59}, "cells": [{"contact_face": "(10-10)", "contact_strains_percent": [3.3, -1.2], "area_angstrom2": 52.9, "formula": "Ga52Hf15O78Pd39", "electron_barrier_eV": 0.5, "hole_barrier_eV": 3.68, "interface_energy_J_per_m2": 0.85, "rough_electron_barriers_at_the_semiconductors_upper_and_lower_faces_from_the_field_in_its_middle_eV": [0.12, 0.88], "k_mesh": [6, 4, 1], "largest_force_eV_per_angstrom": 0.081, "relaxation_settled": true, "thickest_mixed_layer_angstrom": 2.7, "contact_atoms": 54, "contact_atoms_over_3.6_angstrom_from_the_semiconductors": 33, "structure_from_the_learned_potential": {"lattice_angstrom": [[0.0, 5.808, 0.0], [-9.115, 0.0, 0.0], [1.836, -2.197, 43.43]], "species": ["Pd", "Pd", "Pd", "Pd", "Pd", "Hf", "Pd", "Pd", "Pd", "Pd", "Hf", "Hf", "Pd", "Pd", "Ga", "O", "O", "O", "O", "O", "Ga", "Ga", "O", "Ga", "Ga", "Ga", "O", "O", "O", "O", "O", "O", "Ga", "Ga", "Ga", "Ga", "Ga", "Ga", "O", "O", "O", "O", "O", "O", "O", "O", "O", "O", "O", "O", "Ga", "Ga", "Ga", "Ga", "Ga", "Ga", "O", "O", "O", "O", "O", "O", "Ga", "Ga", "Ga", "Ga", "Ga", "Ga", "O", "O", "O", "O", "O", "O", "O", "O", "O", "O", "O", "O", "Ga", "Ga", "Ga", "Ga", "Ga", "Ga", "O", "O", "O", "O", "O", "O", "Ga", "Ga", "Ga", "Ga", "Ga", "Ga", "O", "O", "O", "O", "O", "O", "O", "O", "O", "O", "O", "O", "Ga", "Ga", "Ga", "Ga", "Ga", "Ga", "O", "O", "O", "O", "O", "O", "Ga", "Ga", "Ga", "Ga", "Ga", "Ga", "O", "O", "O", "O", "O", "O", "O", "O", "O", "O", "O", "Hf", "Hf", "Hf", "Ga", "Ga", "O", "Pd", "Ga", "Ga", "Pd", "Pd", "Hf", "Pd", "Pd", "Pd", "Pd", "Pd", "Pd", "Hf", "Pd", "Pd", "Pd", "Hf", "Hf", "Pd", "Pd", "Pd", "Hf", "Pd", "Pd", "Pd", "Pd", "Pd", "Pd", "Hf", "Pd", "Pd", "Pd", "Hf", "Hf", "Pd", "Pd", "Pd", "Hf", "Pd"], "cartesian_positions_angstrom": [[-8.327, 5.363, -16.007], [-3.826, 5.367, -16.001], [-8.34, 2.413, -15.972], [-3.814, 2.407, -15.964], [-1.517, 0.936, -15.263], [-1.524, 3.907, -15.272], [-6.08, 2.476, -14.284], [-6.077, 5.353, -14.302], [-8.361, 3.932, -13.647], [-3.799, 3.934, -13.643], [-8.211, 1.023, -13.376], [-3.94, 1.023, -13.375], [-1.522, 2.419, -13.064], [-1.518, 5.351, -12.966], [-6.076, 3.634, -12.061], [-7.965, 1.298, -11.384], [-4.186, 1.298, -11.383], [-7.625, 4.169, -11.056], [-4.527, 4.17, -11.054], [-1.518, 4.296, -10.916], [-3.055, 2.936, -10.762], [-9.098, 2.937, -10.763], [-1.518, 1.727, -10.811], [-7.61, -0.028, -10.077], [-4.54, -0.028, -10.075], [-1.518, 0.08, -9.932], [-6.076, 0.088, -9.122], [-9.072, 0.06, -8.994], [-3.078, 0.061, -8.993], [-3.071, 2.91, -8.888], [-9.081, 2.91, -8.889], [-6.076, 2.872, -8.933], [-1.518, 2.929, -7.852], [-4.632, 2.928, -7.869], [-7.52, 2.928, -7.869], [-6.076, 5.766, -7.05], [-9.094, 5.748, -7.026], [-3.059, 5.748, -7.026], [-1.518, 4.558, -7.032], [-4.571, 4.554, -7.006], [-7.58, 4.554, -7.006], [-1.518, 1.339, -6.908], [-4.558, 1.336, -6.882], [-7.593, 1.336, -6.882], [-3.028, 0.152, -5.057], [-0.01, 0.152, -5.057], [-6.076, 0.155, -5.051], [-3.038, 2.77, -4.931], [0.0, 2.77, -4.931], [-6.076, 2.77, -4.931], [-1.519, 1.561, -4.864], [-7.596, 1.561, -4.864], [-4.557, 1.561, -4.864], [-3.038, 4.38, -4.054], [0.0, 4.38, -4.054], [-6.076, 4.38, -4.054], [-1.519, 4.423, -3.02], [-7.596, 4.423, -3.02], [-4.557, 4.423, -3.02], [-1.519, 1.426, -2.931], [-7.596, 1.426, -2.931], [-4.557, 1.426, -2.931], [0.0, 1.469, -1.897], [-6.076, 1.469, -1.897], [-3.038, 1.469, -1.897], [-1.519, 4.288, -1.087], [-7.596, 4.288, -1.087], [-4.557, 4.288, -1.087], [0.0, 3.079, -1.02], [-6.076, 3.079, -1.02], [-3.038, 3.079, -1.02], [0.0, 5.69, -0.913], [-6.076, 5.69, -0.913], [-3.038, 5.69, -0.913], [-1.519, 4.504, 0.913], [-7.596, 4.504, 0.913], [-4.557, 4.504, 0.913], [-1.519, 1.308, 1.02], [-7.596, 1.308, 1.02], [-4.557, 1.308, 1.02], [0.0, 0.099, 1.087], [-6.076, 0.099, 1.087], [-3.038, 0.099, 1.087], [-1.519, 2.918, 1.897], [-7.596, 2.918, 1.897], [-4.557, 2.918, 1.897], [0.0, 2.961, 2.931], [-6.076, 2.961, 2.931], [-3.038, 2.961, 2.931], [0.0, 5.772, 3.02], [-6.076, 5.772, 3.02], [-3.038, 5.772, 3.02], [-7.596, 0.006, 4.054], [-4.557, 0.006, 4.054], [-1.519, 0.006, 4.054], [0.0, 2.826, 4.864], [-6.076, 2.826, 4.864], [-3.038, 2.826, 4.864], [-7.596, 1.616, 4.931], [-4.557, 1.616, 4.931], [-1.519, 1.616, 4.931], [-7.597, 4.232, 5.067], [-4.555, 4.231, 5.066], [-1.519, 4.231, 5.066], [-6.073, 3.05, 6.904], [-9.112, 3.049, 6.911], [-3.043, 3.046, 6.912], [-6.075, 5.66, 6.979], [-3.044, 5.655, 6.991], [-9.112, 5.649, 6.999], [-1.524, 4.452, 7.024], [-7.588, 4.452, 7.033], [-4.563, 4.451, 7.037], [-6.066, 1.458, 7.843], [-9.112, 1.456, 7.842], [-3.045, 1.454, 7.853], [-7.586, 1.45, 8.905], [-1.519, 1.429, 8.911], [-4.562, 1.447, 8.923], [-1.529, 4.363, 8.985], [-7.573, 4.382, 9.01], [-4.574, 4.383, 9.017], [-0.004, 4.388, 9.974], [-3.037, 4.362, 10.003], [-6.076, 4.402, 10.06], [-7.601, 1.624, 10.79], [-1.51, 1.603, 10.8], [-4.552, 1.581, 10.833], [-9.114, 2.789, 10.903], [-3.042, 2.752, 10.916], [-6.068, 2.79, 10.976], [-9.096, 0.133, 11.037], [-3.08, 0.078, 11.095], [-6.061, 0.159, 11.136], [-1.548, 4.381, 12.669], [-7.741, 1.42, 12.825], [-1.497, 1.35, 12.845], [-4.46, 1.309, 12.859], [-7.415, 4.516, 13.063], [-0.005, 5.641, 13.191], [-3.034, 5.753, 13.271], [-6.077, 0.264, 13.345], [-1.44, 2.956, 13.959], [-7.475, 2.916, 14.079], [-4.678, 4.928, 14.368], [-1.792, 4.817, 15.603], [-6.337, 1.671, 15.828], [-1.9, 1.494, 15.924], [-8.525, 0.222, 16.032], [-8.868, 3.123, 16.019], [-4.346, 4.773, 16.429], [-4.188, 1.701, 17.068], [-6.454, 3.25, 17.745], [-1.998, 3.199, 17.834], [-6.443, 0.173, 17.843], [-1.977, 0.177, 18.004], [-8.767, 4.583, 18.494], [-8.779, 1.722, 18.465], [-4.247, 0.247, 19.462], [-4.248, 3.163, 19.415], [-6.533, 1.705, 20.173], [-6.519, 4.583, 20.242], [-1.951, 4.543, 20.298], [-1.959, 1.712, 20.243], [-8.788, 3.107, 20.99], [-8.798, 0.255, 20.967], [-4.245, 1.712, 21.79], [-4.238, 4.592, 21.893], [-1.957, 0.248, 22.638], [-1.952, 3.125, 22.664], [-6.518, 0.248, 22.613], [-6.521, 3.134, 22.631], [-8.792, 1.681, 23.384], [-8.798, 4.607, 23.368], [-4.242, 3.149, 24.255], [-4.242, 0.237, 24.241], [-6.516, 4.605, 25.022], [-6.516, 1.685, 25.066], [-1.965, 1.68, 25.079], [-1.967, 4.603, 25.04], [-8.797, 0.209, 25.816], [-8.799, 3.161, 25.784], [-4.245, 4.596, 26.678], [-4.24, 1.684, 26.695]]}, "structure_relaxed_in_r2scan": {"lattice_angstrom": [[0.0, 5.808, 0.0], [-9.115, 0.0, 0.0], [1.822, -2.168, 43.372]], "species": ["Pd", "Pd", "Pd", "Pd", "Pd", "Hf", "Pd", "Pd", "Pd", "Pd", "Hf", "Hf", "Pd", "Pd", "Ga", "O", "O", "O", "O", "O", "Ga", "Ga", "O", "Ga", "Ga", "Ga", "O", "O", "O", "O", "O", "O", "Ga", "Ga", "Ga", "Ga", "Ga", "Ga", "O", "O", "O", "O", "O", "O", "O", "O", "O", "O", "O", "O", "Ga", "Ga", "Ga", "Ga", "Ga", "Ga", "O", "O", "O", "O", "O", "O", "Ga", "Ga", "Ga", "Ga", "Ga", "Ga", "O", "O", "O", "O", "O", "O", "O", "O", "O", "O", "O", "O", "Ga", "Ga", "Ga", "Ga", "Ga", "Ga", "O", "O", "O", "O", "O", "O", "Ga", "Ga", "Ga", "Ga", "Ga", "Ga", "O", "O", "O", "O", "O", "O", "O", "O", "O", "O", "O", "O", "Ga", "Ga", "Ga", "Ga", "Ga", "Ga", "O", "O", "O", "O", "O", "O", "Ga", "Ga", "Ga", "Ga", "Ga", "Ga", "O", "O", "O", "O", "O", "O", "O", "O", "O", "O", "O", "Hf", "Hf", "Hf", "Ga", "Ga", "O", "Pd", "Ga", "Ga", "Pd", "Pd", "Hf", "Pd", "Pd", "Pd", "Pd", "Pd", "Pd", "Hf", "Pd", "Pd", "Pd", "Hf", "Hf", "Pd", "Pd", "Pd", "Hf", "Pd", "Pd", "Pd", "Pd", "Pd", "Pd", "Hf", "Pd", "Pd", "Pd", "Hf", "Hf", "Pd", "Pd", "Pd", "Hf", "Pd"], "cartesian_positions_angstrom": [[-8.337, 5.341, -15.984], [-3.813, 5.341, -15.977], [-8.351, 2.361, -15.969], [-3.799, 2.362, -15.961], [-1.516, 0.897, -15.262], [-1.517, 3.863, -15.303], [-6.077, 2.428, -14.305], [-6.077, 5.299, -14.281], [-8.357, 3.853, -13.66], [-3.798, 3.854, -13.655], [-8.22, 0.977, -13.37], [-3.935, 0.976, -13.368], [-1.52, 2.379, -13.079], [-1.519, 5.27, -12.993], [-6.078, 3.767, -12.159], [-8.008, 1.276, -11.374], [-4.146, 1.276, -11.372], [-7.627, 4.155, -11.004], [-4.526, 4.156, -11.005], [-1.52, 4.303, -10.902], [-3.066, 2.942, -10.752], [-9.087, 2.942, -10.755], [-1.52, 1.758, -10.788], [-7.62, -0.034, -10.066], [-4.534, -0.034, -10.065], [-1.52, 0.097, -9.95], [-6.077, 0.092, -9.095], [-9.086, 0.063, -8.974], [-3.067, 0.063, -8.973], [-3.07, 2.913, -8.86], [-9.084, 2.913, -8.861], [-6.076, 2.871, -8.883], [-1.519, 2.933, -7.849], [-4.624, 2.935, -7.851], [-7.529, 2.935, -7.852], [-6.077, 5.769, -7.061], [-9.1, 5.749, -7.028], [-3.053, 5.749, -7.028], [-1.519, 4.551, -6.99], [-4.569, 4.559, -6.973], [-7.584, 4.559, -6.973], [-1.519, 1.341, -6.88], [-4.556, 1.335, -6.858], [-7.598, 1.335, -6.858], [-3.028, 0.161, -5.031], [-0.01, 0.161, -5.031], [-6.077, 0.165, -5.026], [-3.038, 2.77, -4.931], [0.0, 2.77, -4.931], [-6.076, 2.77, -4.931], [-1.519, 1.561, -4.864], [-7.596, 1.561, -4.864], [-4.557, 1.561, -4.864], [-3.038, 4.38, -4.054], [0.0, 4.38, -4.054], [-6.076, 4.38, -4.054], [-1.519, 4.423, -3.02], [-7.596, 4.423, -3.02], [-4.557, 4.423, -3.02], [-1.519, 1.426, -2.931], [-7.596, 1.426, -2.931], [-4.557, 1.426, -2.931], [0.0, 1.469, -1.897], [-6.076, 1.469, -1.897], [-3.038, 1.469, -1.897], [-1.519, 4.288, -1.087], [-7.596, 4.288, -1.087], [-4.557, 4.288, -1.087], [0.0, 3.079, -1.02], [-6.076, 3.079, -1.02], [-3.038, 3.079, -1.02], [0.0, 5.69, -0.913], [-6.076, 5.69, -0.913], [-3.038, 5.69, -0.913], [-1.519, 4.504, 0.913], [-7.596, 4.504, 0.913], [-4.557, 4.504, 0.913], [-1.519, 1.308, 1.02], [-7.596, 1.308, 1.02], [-4.557, 1.308, 1.02], [0.0, 0.099, 1.087], [-6.076, 0.099, 1.087], [-3.038, 0.099, 1.087], [-1.519, 2.918, 1.897], [-7.596, 2.918, 1.897], [-4.557, 2.918, 1.897], [0.0, 2.961, 2.931], [-6.076, 2.961, 2.931], [-3.038, 2.961, 2.931], [0.0, 5.772, 3.02], [-6.076, 5.772, 3.02], [-3.038, 5.772, 3.02], [-7.596, 0.006, 4.054], [-4.557, 0.006, 4.054], [-1.519, 0.006, 4.054], [0.0, 2.826, 4.864], [-6.076, 2.826, 4.864], [-3.038, 2.826, 4.864], [-7.596, 1.616, 4.931], [-4.557, 1.616, 4.931], [-1.519, 1.616, 4.931], [-7.596, 4.224, 5.04], [-4.554, 4.223, 5.038], [-1.518, 4.223, 5.038], [-6.072, 3.05, 6.877], [-9.11, 3.048, 6.882], [-3.035, 3.044, 6.884], [-6.069, 5.662, 6.941], [-3.037, 5.657, 6.949], [-9.108, 5.658, 6.954], [-1.516, 4.455, 7.022], [-7.586, 4.456, 7.036], [-4.556, 4.452, 7.037], [-6.062, 1.454, 7.836], [-9.11, 1.453, 7.843], [-3.037, 1.447, 7.848], [-7.582, 1.459, 8.869], [-1.515, 1.431, 8.885], [-4.554, 1.445, 8.887], [-1.518, 4.359, 8.955], [-7.578, 4.386, 8.982], [-4.567, 4.374, 8.983], [-0.003, 4.384, 9.985], [-3.029, 4.338, 9.988], [-6.076, 4.405, 10.046], [-7.587, 1.586, 10.786], [-1.504, 1.568, 10.811], [-4.559, 1.546, 10.831], [-9.108, 2.766, 10.852], [-3.043, 2.723, 10.87], [-6.06, 2.779, 10.912], [-9.091, 0.149, 10.99], [-3.06, 0.069, 11.04], [-6.06, 0.175, 11.063], [-1.52, 4.405, 12.635], [-7.74, 1.429, 12.781], [-1.506, 1.344, 12.844], [-4.465, 1.265, 12.808], [-7.374, 4.567, 13.005], [0.018, 5.656, 13.224], [-3.038, 5.709, 13.262], [-6.082, 0.311, 13.457], [-1.326, 2.979, 13.938], [-7.543, 2.96, 14.01], [-4.675, 4.944, 14.396], [-1.843, 4.836, 15.555], [-6.508, 1.711, 15.845], [-2.038, 1.543, 15.886], [-8.551, 0.151, 15.965], [-8.904, 3.087, 16.012], [-4.359, 4.664, 16.48], [-4.255, 1.706, 17.05], [-6.49, 3.227, 17.776], [-2.021, 3.226, 17.815], [-6.452, 0.145, 17.8], [-1.976, 0.202, 17.946], [-8.787, 4.585, 18.45], [-8.804, 1.678, 18.473], [-4.25, 0.245, 19.424], [-4.265, 3.148, 19.389], [-6.543, 1.688, 20.152], [-6.522, 4.59, 20.2], [-1.97, 4.566, 20.233], [-1.981, 1.711, 20.207], [-8.805, 3.102, 20.95], [-8.814, 0.261, 20.941], [-4.255, 1.694, 21.785], [-4.254, 4.587, 21.866], [-1.974, 0.244, 22.599], [-1.968, 3.134, 22.61], [-6.532, 0.242, 22.579], [-6.534, 3.128, 22.584], [-8.807, 1.68, 23.329], [-8.811, 4.592, 23.335], [-4.255, 3.155, 24.214], [-4.256, 0.215, 24.211], [-6.525, 4.592, 24.978], [-6.521, 1.681, 25.014], [-1.986, 1.681, 25.024], [-1.985, 4.594, 24.992], [-8.81, 0.186, 25.757], [-8.811, 3.175, 25.737], [-4.253, 4.586, 26.637], [-4.253, 1.68, 26.679]]}}], "notes_on_the_results": {"notes": ["in cell 1 one or more of the contact's atoms have at least four O neighbours, as in their oxide, which the mixed layer's thickness can miss; the barrier is that of this reacted interface", "at electron barriers under 0.31 eV the Fermi level is inside r²SCAN's own conduction band, whose electrons may hold the barrier up", "in its cell the two crystals have mixed, so the interface isn't abrupt: the barrier there is that of the mixed layer found, and not of the contact's own crystal and face, and the interface energy includes the heat of that reaction, as far as this thin cell and short search let it go", "the search could add or remove atoms at the chemical potentials given, as if from a reservoir, and the interface energy includes what that gained; had the two crystals been their only source, with pure elements left over, the same cells would give 1.39 J/m², or less if those elements reacted in turn", "the valence edge is the highest level on the k-mesh, without spin–orbit coupling, so the gap and the hole barrier may be a little over this method's converged values"]}, "run_times": ["structure search with the learned potential PET-MAD, 2 runs (167 to 184 atoms): 943 to 1,033 s each on 16 vCPUs (AMD EPYC).", "r²SCAN relaxation (184 atoms): 505 s on 16 vCPUs (AMD EPYC).", "r²SCAN single point (184 atoms): 1,074 s on 60 vCPUs (AMD EPYC)."]}